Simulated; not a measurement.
{"formula": "Na2CeSnBr8", "space_group": "P2/m", "property": "electric field gradients and quadrupole couplings", "method": {"name": "r²SCAN+rVV10", "program": "dft", "known_error": "In our tests on 74 crystals, none a known magnet or with a U, 83 quadrupole couplings lay typically 10% from the measured ones, but small ones can be far off, and in four salts with nearly degenerate d orbitals Fe's Mössbauer splittings were mostly 1.6 to 3 times too large."}, "notes": ["The gradients are for atoms at rest. Vzz is the tensor's principal value of largest size. A coupling is the size of eQVzz/h, for the isotope's tabulated quadrupole moment Q (Stone, IAEA, INDC(NDS)-0833, 2021). A site's number counts its element's sites in the structure's order.", "Spin–orbit coupling is left out, which can move the gradients at and beside Ce and Sn. In our tests it moved some heavy elements' by next to nothing, and Bi's in Bi₂Se₃ by over half.", "The gradients are those of the magnetic state, whose order, uneven filling of the orbitals or slight distortion can give a site a gradient or an asymmetry that the structure's symmetry forbids. Where it makes a site's atoms differ, the largest is given. An NQR line leaves out the hyperfine field of that order, which would split it.", "The remaining notes are on the crystal's structure and ground state.", "r²SCAN leaves the 4f electron of trivalent Ce at the Fermi level, which can make an insulator a metal. A partly filled 4f shell has several states in r²SCAN, and a calculation can end in one that is up to 0.1 eV per atom above the lowest.", "Without a U, r²SCAN+rVV10 can turn an insulating oxide or halide with moments into a metal.", "r²SCAN+rVV10 can give a metal moments that are too large, or that the real one lacks, and can choose the wrong order."], "caution": "Some of these results are doubtful; see the notes after them.", "structure": {"cell": {"a": 6.502, "b": 8.694, "c": 6.857, "beta": 92.78}, "sites": [["Na", "2i", 0, 0.2515, 0], ["Ce", "1g", 0.5, 0, 0.5], ["Sn", "1h", 0.5, 0.5, 0.5], ["Br", "2m", 0.245, 0, 0.1566], ["Br", "2n", 0.2386, 0.5, 0.1702], ["Br", "4o", 0.2635, 0.2516, 0.6537]], "relaxed_in": "r²SCAN+rVV10", "starting_structure": "a calculated one from the Alexandria database"}, "values": {"sites": {"Na": {"Vzz_1e21_V_per_m2": 0.55, "asymmetry": 0.32, "isotope": "23Na", "quadrupole_coupling_size_MHz": 1.39, "highest_NQR_line_MHz": 0.704}, "Ce": {"Vzz_1e21_V_per_m2": null}, "Sn": {"Vzz_1e21_V_per_m2": -8.99, "asymmetry": 0.19}, "Br1": {"Vzz_1e21_V_per_m2": 7.35, "asymmetry": 0.61, "Vzz_axis": "towards a neighbouring Ce", "isotope": "79Br", "quadrupole_coupling_size_MHz": 54.9, "highest_NQR_line_MHz": 29.1}, "Br2": {"Vzz_1e21_V_per_m2": 33.3, "asymmetry": 0.2, "Vzz_axis": "towards a neighbouring Sn", "isotope": "79Br", "quadrupole_coupling_size_MHz": 248, "highest_NQR_line_MHz": 125}, "Br3": {"Vzz_1e21_V_per_m2": 18.1, "asymmetry": 0.98, "isotope": "79Br", "quadrupole_coupling_size_MHz": 135, "highest_NQR_line_MHz": 77.7}}}, "ground_state": {"method": "r²SCAN+rVV10", "program": "dft", "energy_above_hull_meV_per_atom": 82, "magnetic_order": "ferromagnetic", "kind_of_order_is_decided_in_this_method": false}, "notes_on_the_results": {"notes": ["In 10²¹ V/m², Vzz comes out as +8.13 (asymmetry 0.79) at Ce. That isn't given as a value, since the f shell may be partly filled, and this calculation can't be relied on for which of its orbitals are filled.", "By Löwdin's projections, Br1's p orbital along the axis of Vzz holds 1.76 electrons, and the two across it 1.87 each on average; Br2's p orbital along the axis of Vzz holds 1.62 electrons, and the two across it 1.94 each on average; Br3's p orbital along the axis of Vzz holds 1.68 electrons, and the two across it 1.84 each on average. These counts move charge from anions to cations, so they compare only between sites with like neighbours, and to about 0.03 electron. In our tests such counts followed large changes of a gradient, but not always those of about 10%.", "At Na and Sn, a coarser mesh of k-points may change the gradient by up to a quarter, or by 0.04 × 10²¹ V/m² where it is small.", "Where the asymmetry is near 1, Vzz's sign and axis say little.", "The remaining notes are on the crystal's structure and ground state.", "The magnetic order is undecided, since the lowest states are too close to rank with confidence.", "The ground state's Fermi level lies about 0.3 eV below a gap of about 0.6 eV, with 1 hole between them for every 12 atoms.", "Spin–orbit coupling takes the ground state's density of states at the Fermi level from 0.71 to 0.31 per eV per atom. So large a change may come from a sharp peak, and is then unreliable."]}, "run_times": {"this_property": ["r²SCAN+rVV10 single point with electric field gradients, 2 runs (12 atoms, spin-polarised): 15 min (490 k-points) and 19 min (240 k-points) on 16 vCPUs (Intel Xeon).", "r²SCAN+rVV10 single point (12 atoms, 240 k-points, spin-polarised): 9.2 min on 16 vCPUs (Intel Xeon).", "Together these used 11 vCPU-hours."]}}